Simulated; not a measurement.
{"formula": "GeO2", "space_group": "P4_2/mnm", "property": "point defect", "of": {"defect": "interstitial Li"}, "method": {"name": "r²SCAN supercell at one k-point, searched from several starting structures in PBEsol, corrected for its size, and set against HSE06's band edges", "program": "VASP 6.6.1, with our DFT code for the band edges and the permittivity, and pydefect 0.10.1 for the correction", "known_error": "This sort of defect wasn't checked systematically, but donors' levels deeper than 0.1 eV were 0.4 eV from measured ones on average, and anion vacancies' 0.6 eV; formation energies were 0.5 eV off for Schottky and Frenkel pairs, nearly all in halides, and a like calculation of neutral oxygen vacancies was 0.8 eV off."}, "notes": ["Charges from +1 to −1 were calculated, in a supercell of 96 atoms whose images lie 10.5 Å apart. There, at one mean-value k-point, away from Γ, VASP relaxed eight defect structures with PBEsol, and then, with r²SCAN, the best at each charge that the defect held. A relaxation stops, often at its first step in the second functional, once it is predicted to gain under 4 meV more in the first or 8 meV in the second, and that gain is counted. One that runs out of steps may have up to 50 meV left. The size correction (after Kumagai and Oba) uses a static permittivity of 10.4 to 14.1 by axis.", "The remaining notes are on the crystal's structure and ground state.", "The gap in r²SCAN is typically 20 to 30% too narrow, by our tests."], "caution": "Some of these results are doubtful; see the notes after them.", "structure": {"cell": {"a": 4.411, "c": 2.87}, "sites": [["Ge", "2a", 0, 0, 0], ["O", "4f", 0.306, 0.306, 0]], "relaxed_in": "r²SCAN", "starting_structure": "a calculated one from the Materials Project"}, "values": {"host_band_gap_eV": 3.73, "stable_charges": [1, 0], "transition_levels": [{"charges": "+1/0", "above_valence_band_eV": 3.71, "below_conduction_band_eV": 0.02, "kind": "shallow donor"}], "formation_energy_with_fermi_level_at_valence_band_top_eV": {"+1": -1.28, "0": 2.43}, "formation_energy_with_fermi_level_in_mid_gap_eV": 0.58, "growth_for_these_energies": {"favours_the_defect": "most", "chemical_potentials_from_elements_at_0_K_eV": {"Li": -2.3}, "in_equilibrium_with": ["elemental Ge", "solid Li₄Ge₅O₁₂ from the Materials Project"]}}, "ground_state": {"method": "r²SCAN", "program": "our DFT code", "energy_above_hull_meV_per_atom": 0, "magnetic_order": "none"}, "notes_on_the_results": {"notes": ["Aligned by the mean electrostatic potential, HSE06's valence-band top lies 0.93 eV below r²SCAN's, and its conduction-band bottom 0.32 eV above r²SCAN's, whose gap is 2.48 eV with the supercell's settings. Unless it is said below, a deep level stays put while those edges move, so its depth changes by that edge's shift.", "The level (+1/0) is shallow: no deeper state of its electron was found by a search that began in PBEsol, and a hydrogen-like model with a calculated band mass of 0.27 free-electron masses binds it by roughly 0.022 eV.", "At a charge of +1, it has 6 O at 1.76 to 2.04 Å.", "From its element at 0 K, whatever else that would form, it costs 2.30 eV less.", "O₂ is taken as no richer than at 1000 K and 1 bar, and all else is at 0 K. With the Fermi level less than 1.28 eV above the valence-band top its energy is below zero, so it would form until it had pushed the Fermi level back.", "Only the nearest neighbours are listed, so longer bonds may be left out. HSE06 often makes so wide a gap too narrow, by a few tenths of an eV or, in the widest, by over 2 eV, so levels may lie further from one edge or both than is given, and one just inside the true gap may be missed. The edges' error also passes into the formation energies of charged states, and of those with a shallow or localised carrier.", "The remaining notes are on the crystal's structure and ground state.", "The crystal's relaxation began in space group Pnnm with 6 atoms in the primitive cell, and ended within 0.03 Å of the higher symmetry of space group P4_2/mnm."]}, "run_times": {"this_property": ["Our DFT code, r²SCAN single point (6 atoms, 160 k-points): 4 s on 4 vCPUs (AMD EPYC).", "Our DFT code, HSE06 single point (6 atoms, 200 k-points): 8 s on 16 vCPUs (AMD EPYC).", "Our DFT code, r²SCAN single point with band energies (6 atoms, 490 k-points, bands at 4 k-points): 6 s on 4 vCPUs (AMD EPYC).", "Our DFT code, r²SCAN DFPT Γ-point phonons, permittivity and Born charges with their ground state (6 atoms, 250 k-points, further k-points of its own for the field's response): 23 s on 4 vCPUs (AMD EPYC).", "pydefect, finite-size charge corrections, 10 runs: 2 to 3 s each on 4 vCPUs (AMD EPYC), summing to 28 s.", "Its runs, timed or not, include those on the perfect crystal, and any on an element, but not those behind its hull of competing phases."]}}